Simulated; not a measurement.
{"material": "amorphous As₃₈Ge₂₇Se₃₅", "nominal_atomic_percent": {"As": 38.0, "Ge": 27.0, "Se": 35.0}, "how_its_cells_were_made": "A learned potential (a NEP) cooled 6 melts of about 100 atoms (starting temperature 1200 K) at 0.7 K/ps, under 0.3 GPa, and another, PET-MAD, annealed them. VASP, in r²SCAN+rVV10 without spin, then relaxed each glass's atoms and volume at 0 K. The melts were cooled under a load, which was chosen to bring six trial glasses near their measured densities. So fast a quench leaves more disorder than a real glass has, and the composition may really crystallise or unmix.", "cell": "Number 3 of 6. One cell's values scatter about the glass's.", "atoms_in_the_cell": {"As": 38, "Ge": 27, "Se": 35}, "structure": {"method": "A learned potential's quench, last relaxed in r²SCAN+rVV10 by our DFT code.", "cubic_cell_side_angstrom": 13.858, "positions_angstrom": {"As": [[6.83, 4.51, 11.61], [9.14, 7.0, 0.75], [10.3, 11.85, 0.84], [7.26, 0.22, 5.27], [0.2, 0.0, 1.64], [6.65, 7.09, 8.75], [3.57, 5.92, 10.64], [4.45, 8.51, 3.35], [13.41, 11.76, 12.17], [6.84, 4.64, 9.15], [6.63, 8.91, 2.09], [3.18, 10.88, 10.78], [3.36, 8.55, 1.14], [2.67, 7.11, 6.8], [10.13, 4.03, 3.27], [5.97, 4.73, 2.09], [6.53, 11.4, 2.54], [11.58, 7.22, 1.37], [4.84, 3.5, 12.64], [4.6, 2.14, 3.95], [4.75, 0.08, 5.39], [11.28, 6.17, 3.57], [7.04, 2.39, 4.05], [5.37, 9.41, 13.79], [9.47, 13.41, 2.65], [11.35, 1.11, 3.26], [4.77, 5.68, 0.04], [4.8, 1.5, 7.43], [6.62, 6.79, 12.5], [4.6, 10.88, 4.07], [12.41, 5.77, 13.27], [4.4, 4.5, 8.77], [7.25, 3.61, 6.19], [4.98, 6.2, 7.08], [7.28, 1.47, 7.46], [12.97, 13.13, 3.76], [5.21, 7.71, 10.66], [2.36, 12.66, 9.28]], "Ge": [[2.09, 10.61, 1.23], [13.45, 3.87, 1.42], [12.79, 11.94, 0.7], [9.64, 3.67, 5.73], [9.91, 7.93, 4.92], [1.6, 0.46, 10.98], [9.66, 10.9, 7.37], [11.03, 4.37, 9.66], [9.77, 11.43, 4.22], [12.26, 7.93, 11.85], [1.45, 9.24, 10.11], [0.75, 3.56, 8.89], [2.54, 4.69, 2.49], [1.96, 7.0, 9.15], [12.76, 1.9, 6.33], [10.02, 5.44, 12.91], [4.64, 13.47, 8.98], [11.61, 9.45, 9.89], [6.14, 2.71, 0.73], [1.96, 11.69, 12.81], [10.1, 10.82, 11.44], [13.86, 3.93, 5.4], [8.27, 5.53, 2.53], [13.5, 6.27, 4.63], [0.5, 9.98, 6.13], [7.27, 12.0, 9.84], [8.91, 3.33, 12.34]], "Se": [[2.75, 11.99, 3.09], [0.36, 0.16, 5.64], [5.56, 11.77, 0.38], [10.78, 9.31, 13.19], [12.31, 1.53, 0.89], [9.38, 12.7, 8.93], [10.06, 12.98, 12.54], [13.7, 10.02, 1.78], [13.58, 10.42, 8.79], [1.92, 3.73, 6.82], [2.86, 9.49, 6.79], [10.03, 8.74, 8.27], [7.79, 10.13, 11.18], [0.68, 8.67, 12.29], [10.44, 1.33, 6.02], [10.1, 9.51, 2.91], [12.86, 1.98, 8.7], [2.79, 0.07, 12.98], [10.79, 5.1, 7.18], [7.74, 6.81, 4.46], [1.73, 3.89, 0.29], [1.1, 6.84, 2.91], [9.7, 2.33, 10.4], [9.56, 6.28, 10.71], [5.72, 11.48, 8.14], [13.79, 5.71, 9.56], [13.22, 7.76, 6.42], [13.17, 0.22, 11.53], [0.93, 2.93, 3.42], [2.18, 2.73, 10.59], [7.98, 10.72, 5.71], [8.27, 1.78, 0.16], [11.42, 11.66, 5.98], [6.09, 13.78, 10.89], [4.92, 0.95, 1.85]]}}, "density": {"method": "The volume that VASP's r²SCAN+rVV10 gave after the learned potential's quench.", "known_error": "It was about 4% under the measured density in 32 chalcogenide glasses and films.", "g_per_cm3": 4.72}, "thermal_conductivity": {"method": "Calculated by the harmonic theory of Allen and Feldman, in r²SCAN+rVV10 without spin, by our plane-wave PAW DFT code. That relaxed the cell's atoms again at its volume, to 0.003 eV/Å, and found its force constants by perturbation theory, at 300 eV and Γ. They were interpolated to 4×4×4 wavevectors, with the long-ranged forces of the Born charges. A mode's diffusivity sums its couplings to the others by the heat flux, and we gave that sum's delta function a Gaussian's standard deviation of 0.46 meV, which is four spacings of the lower half of the modes. The modes have Bose–Einstein statistics, and the structure is frozen at every temperature. Anharmonicity, the long free paths of sound waves, any electrons' heat and a film's interfaces are left out.", "known_error": "It usually reads low, and it failed its check on changes. For about 35 chalcogenide glasses and films at room temperature, it gave a median of about 0.75 of the measured value, and 0.6 to 1.15 for eight in ten. Most bulk selenides read about 0.7, as did Ge₂Sb₂Te₅, the best-measured film, while one laboratory's films and two Te-rich glasses mostly read high. It followed the changes among bulk Ge–Ga–Se glasses, but among like tellurides it did worse than assuming none. Other temperatures are unchecked, and many such glasses soften or crystallise below 600 K.", "at_300_k_w_per_m_k": 0.166, "along_x_y_and_z_at_300_k_w_per_m_k": [0.156, 0.147, 0.194], "by_temperature_w_per_m_k": {"100 K": 0.146, "150 K": 0.157, "200 K": 0.162, "250 K": 0.164, "300 K": 0.166, "400 K": 0.167, "500 K": 0.168, "600 K": 0.168}}, "dielectric_response": {"method": "Perturbation theory in r²SCAN+rVV10 by our DFT code, on one shifted k-point, with the ions' part from the harmonic modes at Γ. One soft mode can dominate that part in a cell.", "known_error": "These weren't checked against measurements, and defect levels in a quenched cell's gap can inflate them. In 99 chalcogenide cells the electronic constant was a median 6% above that of a method in VASP, and the static one 9%. In this cell, the program warned that the k-points may be too few for this response.", "electronic_dielectric_constant": 11.0, "static_dielectric_constant": 15.5, "mean_born_charges_e": {"As": 0.12, "Ge": 2.07, "Se": -1.73}}, "run_times": ["r²SCAN+rVV10 relaxation, perturbation theory with a field and Allen–Feldman sums in our DFT code (100 atoms): 999 s on 16 vCPUs (AMD EPYC)."]}